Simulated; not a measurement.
{"formula": "AlMoO(PO4)2", "space_group": "P4/ncc", "property": "effective masses", "method": {"name": "r²SCAN+U without spin–orbit coupling or phonons, as the bare bands' conductivity masses, averaged over each edge's carriers at 300 K", "program": "The DFT code and BoltzTraP2 26.3.1"}, "notes": ["A carrier's mass is the harmonic mean over directions.", "The distance to the next band is the least at one k-point, among the states within 0.1 eV of the edge.", "The moments are held in their order, which a real crystal may have lost at 300 K. Another order, even of nearly the same energy, can halve or double a heavy mass.", "These masses can depend strongly on the U, and with the same U two codes differed by a quarter in one of our tests. Real carriers in such a crystal may hop as small polarons, which are left out.", "The remaining notes are on the crystal's structure and ground state.", "The gap in r²SCAN+U may be too narrow, but a U on Mo or W can also open a gap in a crystal that is really a metal.", "r²SCAN+U can choose the wrong magnetic order, or give one to a crystal that really has none.", "A U can give moments to a compound with one d electron that really has none, as it does the metal SrVO₃, and VO₂, whose ions really pair."], "caution": "Some of these results are doubtful; see the notes after them.", "values": {"electron_mass_mₑ": 6.2, "electron_masses_by_direction_mₑ": {"in the ab plane": 14, "along c": 3.0}, "electron_density_of_states_mass_mₑ": 10, "effective_density_of_conduction_states_at_300_K_per_cm3": 8e+20, "conduction_bottom_at": "X", "distance_to_the_next_conduction_band_of_its_spin_eV": 0.0, "hole_mass_mₑ": 29, "hole_masses_by_direction_mₑ": {"in the ab plane": 24, "along c": 47}, "hole_density_of_states_mass_mₑ": 15, "effective_density_of_valence_states_at_300_K_per_cm3": 1.4e+21, "valence_top_at": "M", "distance_to_the_next_valence_band_of_its_spin_eV": 0.0}, "structure": {"origin_choice": 2, "cell": {"a": 8.809, "c": 8.715}, "sites": [["Al", "4b", 0.75, 0.25, 0], ["Mo", "4c", 0.25, 0.25, 0.17], ["P", "8f", 0.0651, 0.9349, 0.25], ["O", "4c", 0.25, 0.25, 0.4783], ["O", "16g", 0.0849, 0.1066, 0.2257], ["O", "16g", 0.1173, 0.6519, 0.6086]], "relaxed_in": "r²SCAN+U (U = 2.7 eV on Mo)", "starting_structure": "a measured one from the Crystallography Open Database"}, "ground_state": {"method": "r²SCAN+U", "program": "dft", "energy_above_hull_meV_per_atom": 0, "magnetic_order": "antiferromagnetic"}, "notes_on_the_results": {"notes": ["HSE06 puts the conduction bottom at Γ, so the electrons' masses may differ from these."], "on_the_method": {"known_error": "We have no test on magnets or on bands as narrow as its electrons' and holes', whose masses depend strongly on the functional and the U, and whose real carriers often hop as small polarons."}}, "run_times": {"this_property": ["r²SCAN+U single point with band energies, 5 runs (52 atoms, 54 k-points, spin-polarised): from 2.8 min (bands at 18 k-points) to 16 min (bands at 320 k-points) on 16 vCPUs, summing to 55 min.", "BoltzTraP2, band interpolation and Boltzmann transport (52 atoms, 14 bands, 237 irreducible k-points): 5 s on 4 vCPUs (AMD EPYC).", "Together these used 15 vCPU-hours."]}}